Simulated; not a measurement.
{"material": "amorphous SiO₂/largely crystalline HfO₂ with an oxide layer of 75% Tc and 25% Zr", "family": "dipole layers between amorphous silica and largely crystalline hafnia", "design": {"dopant": "Tc", "codopant": "Zr", "share": 25}, "added_cations_1e14_per_cm2": {"Tc": 5.44, "Zr": 1.81}, "method": "Learned potentials made this structure. NEP89 quenched the two films, and PET-MAD relaxed them, and then, with every mass set to 25 u, melted the middle of the stack at 5000 K, held it at 3200 K for 4.5 ps, cooled it to 1400 K in 9 ps and then to 100 K, and relaxed it. r²SCAN at 500 eV (PAW, Γ point, dipole correction) then relaxed it for up to 12 steps, towards 0.12 eV/Å. Atoms tagged 0 stayed where the potentials put them, and those tagged 2 moved as one body. The undoped stacks' and crystalline oxides' values were calculated beforehand in the DFT code, with the same PAW files. A threshold shift is the vacuum step of a blank, which is the same stack with a layer of HfO₂, less this stack's. In trials with Tc alone, no chain of bonds joined the silica to the hafnia in 8 of 11 cells. The shift of such a cell is that of two separate faces with the oxide between them, and not of a bonded gate stack.", "check_against_measurements": "This method missed its check: for six elements, differences between mean shifts were 0.32 V off, where 0.25 was allowed and predicting no change gives 0.44. That supports a large change's direction, and not its size. The other quantities are unchecked. No measured shift was compared for Tc. No measured shift was compared for Zr.", "limits": "There is no silicon channel, gate metal or fixed charge, and the layer was put at the interface by hand. The potentials have no explicit long-range electrostatics. PET-MAD's energies favour large dipoles more than r²SCAN's do, so it probably exaggerates differences between layers. The slab's free faces can set its gap. The melt's height is fixed by an assumed volume for each oxide, which the added thickness mostly repeats.", "note": "This is one small glass. Its step scatters from glass to glass by 0.6 to 1.2 V, depending on the layer, so only the mean of many is a prediction. A state's shares are as the DFT code divides it among the atoms, and another division would give other shares.", "zero_of_the_shifts": "The blank only adds HfO₂ to HfO₂, which should shift nothing, yet its vacuum step lies 0.26 ± 0.05 V from that of the stack with no layer, for an unknown cause. So the zero of these shifts is unsure by about that much, and those from the blank were mostly more negative than the measured ones. This layer's mean shift is negative from the blank and positive from the stack with no layer, so the calculation doesn't show which way it moves a threshold.", "r2SCAN": {"vacuum_step_hafnia_less_silica_eV": -1.55, "slab_gap_eV": 0.922, "highest_filled_state_shares": {"O": 0.96, "Si": 0.04, "Hf": 0.0, "Tc": 0.0, "Zr": 0.0}, "lowest_empty_state_shares": {"O": 0.48, "Si": 0.0, "Hf": 0.02, "Tc": 0.49, "Zr": 0.01}, "threshold_shift_V": 0.122, "largest_force_left_eV_per_angstrom": 0.076, "dopants": {"Tc": {"effective_coordination_number": 3.96, "oxygen_bond_angstrom": 1.722, "share_of_its_oxygens_on_Si": 0.0, "share_of_its_oxygens_on_Hf": 0.48}, "Zr": {"effective_coordination_number": 3.96, "oxygen_bond_angstrom": 1.978, "share_of_its_oxygens_on_Si": 0.38, "share_of_its_oxygens_on_Hf": 0.12}}, "Si_O_Si_bridges": 46, "oxygens_on_one_Si": 5, "O_O_bonds": 0}, "structure_from_the_learned_potentials": {"cell_angstrom": [10.5, 10.5, 32.0], "elements": "O Si Si Si O O O Si O O O Si Si O Si O Si Si Si O Si O O Si O O O Si Si O O O O O Si O O Si O O Si O O O O Si O O Si O O O O Si O Si O O O Si Si O O Si O O O O O O O O O O O O O O O Hf O O O Hf O O O Hf O O Hf O Hf O O O O Hf O O O Hf O O Hf O O Hf Hf Hf O O O Hf O Hf O O O O O Hf Hf Hf Hf O O O Hf Hf O O Hf O O O Hf Hf Hf O Hf O O O Tc O Zr O O Tc Tc Tc O O O O Tc O Tc O O Zr O O O O O O O O O O O O O O O", "tags": "001111000001101110010001101001100011101001111100110101001111100011011110122121111112121212212111211222211221211221212212121221111222122211212221111111111111111111111111111111111", "positions_angstrom": [[3.377, 3.662, 6.063], [4.443, 4.417, 7.047], [7.188, 6.584, 9.235], [5.634, 1.833, 11.498], [6.226, 8.856, 17.539], [10.221, 5.916, 11.249], [4.053, 10.207, 8.511], [3.452, 9.07, 7.508], [10.32, 10.194, 5.876], [0.429, 7.787, 7.16], [9.6, 4.135, 7.374], [3.69, 8.362, 12.252], [4.856, 9.952, 9.934], [0.727, 4.237, 5.419], [4.313, 2.945, 14.116], [4.604, 0.696, 10.951], [0.826, 7.243, 11.578], [1.226, 7.245, 8.508], [0.24, 4.218, 8.493], [3.607, 4.404, 13.486], [5.361, 7.169, 6.991], [0.87, 9.965, 8.331], [9.397, 2.346, 5.386], [8.584, 7.94, 11.556], [0.754, 1.363, 10.098], [4.699, 8.564, 6.604], [7.16, 1.333, 11.281], [9.644, 3.925, 5.787], [10.428, 0.563, 9.006], [2.079, 8.413, 12.164], [9.035, 0.08, 9.701], [4.219, 6.012, 6.924], [7.773, 5.666, 8.018], [6.551, 6.678, 5.999], [1.401, 2.174, 11.318], [5.365, 3.15, 10.619], [9.999, 3.754, 9.807], [0.819, 9.331, 6.831], [5.253, 2.204, 13.027], [2.749, 7.837, 8.346], [1.814, 3.294, 6.266], [8.282, 7.561, 9.95], [1.719, 1.076, 12.435], [4.099, 9.478, 13.341], [6.188, 4.98, 13.022], [3.231, 5.551, 12.345], [6.019, 4.172, 6.654], [0.948, 5.666, 8.604], [7.669, 10.458, 10.555], [6.445, 9.973, 9.586], [9.992, 1.498, 7.753], [10.074, 8.17, 12.137], [1.41, 1.772, 5.855], [3.963, 3.784, 10.143], [2.364, 9.515, 6.38], [7.235, 5.285, 6.509], [4.14, 6.844, 12.902], [2.722, 2.896, 10.685], [0.924, 7.73, 10.007], [9.937, 4.356, 11.317], [7.275, 5.386, 11.916], [4.112, 3.984, 8.571], [5.928, 7.349, 8.519], [10.37, 1.303, 6.172], [6.657, 5.619, 10.429], [0.467, 3.313, 12.043], [1.483, 3.366, 7.864], [7.857, 9.382, 11.747], [4.418, 8.631, 10.811], [8.411, 4.227, 11.863], [3.75, 5.221, 10.867], [8.346, 4.826, 5.392], [7.332, 6.676, 20.768], [3.423, 5.314, 24.797], [10.422, 0.063, 24.794], [8.566, 1.501, 22.962], [6.922, 7.841, 24.607], [5.826, 7.582, 15.033], [0.236, 8.074, 17.338], [3.601, 5.686, 22.302], [7.67, 4.183, 21.904], [1.729, 2.974, 19.406], [4.361, 4.299, 18.297], [10.423, 3.84, 26.183], [5.141, 1.36, 22.992], [8.671, 2.546, 26.554], [7.097, 5.301, 15.662], [1.672, 1.177, 25.076], [3.129, 5.939, 20.362], [5.171, 7.799, 26.562], [3.423, 3.838, 26.179], [1.448, 3.128, 16.631], [5.174, 1.176, 25.077], [8.323, 3.137, 17.02], [10.231, 4.037, 21.473], [1.253, 9.273, 22.301], [3.421, 2.587, 24.593], [8.412, 0.048, 20.971], [8.504, 9.493, 19.287], [1.676, 4.986, 26.613], [3.422, 0.06, 24.791], [8.672, 6.432, 25.094], [1.672, 2.546, 26.547], [4.8, 4.027, 22.627], [10.384, 2.288, 22.384], [8.673, 10.243, 26.61], [10.423, 5.316, 24.801], [7.035, 7.726, 22.451], [10.421, 9.096, 26.189], [10.391, 7.565, 22.481], [0.343, 0.856, 17.85], [5.172, 2.545, 26.549], [10.415, 2.591, 24.596], [6.74, 2.59, 22.44], [5.173, 4.985, 26.612], [7.158, 8.113, 19.284], [10.413, 7.843, 24.608], [8.67, 7.8, 26.569], [1.718, 6.499, 22.919], [6.921, 2.589, 24.594], [10.07, 4.621, 19.021], [8.672, 1.179, 25.079], [8.623, 5.124, 20.498], [5.174, 6.428, 25.09], [6.924, 3.838, 26.182], [9.88, 5.294, 16.061], [5.26, 6.73, 22.898], [7.126, 1.536, 20.803], [3.509, 2.437, 22.448], [3.422, 9.094, 26.186], [6.924, 5.314, 24.799], [1.674, 10.241, 26.608], [1.259, 4.908, 20.328], [5.171, 10.241, 26.608], [1.67, 7.8, 26.561], [8.674, 4.987, 26.614], [5.277, 5.586, 14.613], [10.178, 6.238, 17.816], [6.922, 9.094, 26.188], [3.268, 1.859, 14.632], [1.672, 6.429, 25.091], [6.923, 0.061, 24.794], [3.42, 7.839, 24.605], [8.72, 6.542, 22.988], [6.611, 8.947, 15.82], [6.99, 4.169, 19.326], [2.6, 0.149, 13.883], [8.899, 8.976, 22.255], [2.323, 4.013, 21.868], [5.521, 3.256, 19.05], [1.602, 2.072, 17.918], [8.478, 4.222, 15.758], [1.797, 5.792, 18.319], [8.714, 3.345, 14.366], [3.03, 8.106, 17.841], [8.392, 6.663, 18.476], [3.581, 6.447, 18.128], [6.047, 10.394, 15.204], [2.434, 9.655, 21.09], [2.966, 1.056, 17.729], [7.81, 6.828, 12.451], [1.464, 9.502, 17.36], [5.826, 1.99, 18.004], [6.592, 9.088, 21.039], [1.667, 9.494, 19.556], [3.654, 8.51, 21.208], [10.432, 6.54, 20.703], [10.172, 1.003, 20.928], [4.697, 2.685, 20.466], [5.114, 3.704, 15.282], [5.085, 6.838, 18.871], [1.674, 1.582, 22.988], [8.269, 8.858, 15.605], [3.177, 0.702, 21.099], [1.732, 6.026, 12.384], [1.732, 9.896, 15.495], [3.971, 6.071, 16.47]]}, "structure_after_r2SCAN": {"cell_angstrom": [10.5, 10.5, 32.0], "elements": "O Si Si Si O O O Si O O O Si Si O Si O Si Si Si O Si O O Si O O O Si Si O O O O O Si O O Si O O Si O O O O Si O O Si O O O O Si O Si O O O Si Si O O Si O O O O O O O O O O O O O O O Hf O O O Hf O O O Hf O O Hf O Hf O O O O Hf O O O Hf O O Hf O O Hf Hf Hf O O O Hf O Hf O O O O O Hf Hf Hf Hf O O O Hf Hf O O Hf O O O Hf Hf Hf O Hf O O O Tc O Zr O O Tc Tc Tc O O O O Tc O Tc O O Zr O O O O O O O O O O O O O O O", "tags": "001111000001101110010001101001100011101001111100110101001111100011011110122121111112121212212111211222211221211221212212121221111222122211212221111111111111111111111111111111111", "positions_angstrom": [[3.377, 3.662, 6.063], [4.443, 4.417, 7.047], [7.193, 6.593, 9.221], [5.64, 1.866, 11.494], [6.652, 8.994, 17.431], [10.274, 5.908, 11.25], [4.053, 10.207, 8.511], [3.452, 9.07, 7.508], [10.32, 10.194, 5.876], [0.429, 7.787, 7.16], [9.6, 4.135, 7.374], [3.715, 8.4, 12.231], [4.866, 9.983, 9.921], [0.727, 4.237, 5.419], [4.382, 3.03, 14.128], [4.611, 0.732, 10.94], [0.85, 7.259, 11.574], [1.226, 7.245, 8.508], [0.24, 4.218, 8.493], [3.649, 4.461, 13.501], [5.361, 7.169, 6.991], [0.87, 9.965, 8.331], [9.397, 2.346, 5.386], [8.605, 7.965, 11.531], [0.754, 1.342, 10.123], [4.699, 8.564, 6.604], [7.162, 1.358, 11.282], [9.644, 3.925, 5.787], [10.428, 0.563, 9.006], [2.114, 8.424, 12.122], [9.038, 0.086, 9.705], [4.219, 6.012, 6.924], [7.773, 5.666, 8.018], [6.551, 6.678, 5.999], [1.415, 2.188, 11.307], [5.359, 3.201, 10.652], [10.008, 3.744, 9.808], [0.819, 9.331, 6.831], [5.261, 2.223, 13.033], [2.749, 7.837, 8.346], [1.814, 3.294, 6.266], [8.301, 7.564, 9.937], [1.795, 1.128, 12.451], [4.146, 9.506, 13.327], [6.232, 5.028, 13.03], [3.24, 5.594, 12.364], [6.019, 4.172, 6.654], [0.948, 5.666, 8.604], [7.672, 10.484, 10.549], [6.452, 10.009, 9.579], [9.992, 1.498, 7.753], [10.092, 8.179, 12.127], [1.41, 1.772, 5.855], [3.957, 3.82, 10.143], [2.364, 9.515, 6.38], [7.235, 5.285, 6.509], [4.17, 6.885, 12.898], [2.717, 2.923, 10.669], [0.921, 7.739, 10.003], [9.957, 4.359, 11.308], [7.302, 5.418, 11.897], [4.112, 3.984, 8.571], [5.928, 7.349, 8.519], [10.37, 1.303, 6.172], [6.655, 5.65, 10.431], [0.473, 3.311, 12.045], [1.483, 3.366, 7.864], [7.861, 9.397, 11.733], [4.452, 8.662, 10.803], [8.427, 4.255, 11.844], [3.725, 5.251, 10.878], [8.346, 4.826, 5.392], [7.747, 6.851, 20.694], [3.811, 5.485, 24.76], [10.81, 0.234, 24.757], [8.98, 1.629, 22.917], [7.309, 8.012, 24.57], [5.86, 7.716, 15.003], [0.527, 8.096, 17.262], [3.977, 5.885, 22.272], [7.939, 4.29, 21.826], [2.006, 3.105, 19.339], [4.673, 4.413, 18.387], [10.811, 4.011, 26.145], [5.517, 1.533, 22.933], [9.059, 2.717, 26.517], [7.168, 5.47, 15.664], [2.06, 1.347, 25.039], [3.476, 6.196, 20.241], [5.559, 7.969, 26.525], [3.811, 4.009, 26.142], [1.724, 3.393, 16.602], [5.562, 1.346, 25.039], [8.396, 3.263, 16.963], [10.594, 4.18, 21.443], [1.678, 9.438, 22.248], [3.809, 2.758, 24.556], [8.904, 0.149, 20.881], [9.004, 9.565, 19.211], [2.064, 5.157, 26.576], [3.81, 0.231, 24.754], [9.06, 6.603, 25.057], [2.059, 2.717, 26.51], [5.089, 4.281, 22.687], [10.789, 2.44, 22.359], [9.06, 10.414, 26.573], [10.811, 5.487, 24.764], [7.422, 7.895, 22.391], [10.809, 9.266, 26.152], [10.78, 7.714, 22.458], [0.548, 1.087, 17.729], [5.56, 2.716, 26.511], [10.803, 2.762, 24.558], [7.18, 2.61, 22.37], [5.561, 5.156, 26.575], [7.574, 8.264, 19.203], [10.801, 8.014, 24.57], [9.058, 7.97, 26.532], [2.098, 6.663, 22.868], [7.309, 2.76, 24.557], [10.364, 4.747, 18.984], [9.06, 1.35, 25.042], [8.971, 5.252, 20.511], [5.562, 6.598, 25.053], [7.312, 4.009, 26.145], [9.99, 5.309, 15.908], [5.63, 6.951, 22.8], [7.604, 1.61, 20.72], [3.894, 2.658, 22.438], [3.81, 9.265, 26.148], [7.312, 5.485, 24.762], [2.061, 10.412, 26.57], [1.583, 5.088, 20.261], [5.559, 10.412, 26.571], [2.058, 7.97, 26.524], [9.062, 5.158, 26.577], [5.336, 5.686, 14.593], [10.439, 6.246, 17.658], [7.31, 9.264, 26.151], [3.345, 1.962, 14.698], [2.06, 6.6, 25.053], [7.311, 0.232, 24.757], [3.808, 8.01, 24.568], [9.101, 6.685, 22.928], [6.823, 9.025, 15.677], [7.365, 4.336, 19.236], [2.735, 0.263, 13.887], [9.312, 9.127, 22.221], [2.728, 4.199, 21.709], [5.898, 3.411, 19.058], [1.849, 2.263, 17.829], [8.51, 4.331, 15.687], [2.06, 5.939, 18.294], [8.618, 3.428, 14.301], [3.252, 8.301, 17.914], [8.711, 6.788, 18.319], [3.831, 6.69, 18.224], [6.274, 10.499, 15.113], [2.74, 9.924, 20.969], [3.183, 1.22, 17.614], [7.85, 6.85, 12.44], [1.557, 9.65, 17.348], [6.112, 2.103, 18.04], [7.027, 9.242, 20.948], [1.853, 9.787, 19.495], [3.986, 8.809, 20.926], [10.791, 6.678, 20.688], [10.643, 1.135, 20.904], [5.259, 2.9, 20.59], [5.208, 3.808, 15.266], [5.404, 7.054, 18.83], [2.074, 1.772, 22.958], [8.431, 8.828, 15.262], [3.486, 0.971, 20.998], [1.743, 6.071, 12.454], [1.871, 9.999, 15.494], [4.17, 6.194, 16.592]]}, "run_times": ["melt and quench of 2 cells with the learned potential PET-MAD, 64 runs (177 atoms): 2,389 to 5,946 s each on 4 vCPUs (AMD EPYC, Intel Xeon).", "r²SCAN relaxation, 128 runs (177 atoms): 175 to 1,146 s each on 16 vCPUs (AMD EPYC, Intel Xeon).", "HSE06 single point, 2 runs (177 atoms): 829 to 1,433 s each on 16 vCPUs (AMD EPYC, Intel Xeon)."]}